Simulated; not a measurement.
{"formula": "K3AuH2", "space_group": "P2_1/m", "property": "spin–orbit splittings at the band edges", "method": {"name": "r²SCAN with spin–orbit coupling", "program": "dft", "known_error": "In our tests on 11 semiconductors with no atom heavier than tellurium, r²SCAN's split-off energies were typically 5% under the measured ones (in Carrier and Wei, arXiv:cond-mat/0403409), while its gaps are usually too narrow, and its spin splittings have had only one test against measurement (Sakano et al., arXiv:1205.3005)."}, "notes": ["The bands, and so the gap, were made self-consistent with spin–orbit coupling, with no atom moved.", "The crystal has an inversion, which with time reversal keeps every level twofold, so no band's spins are split.", "Coordinates of k are in the reciprocal axes of the conventional cell.", "The remaining notes are on the crystal's structure and ground state.", "The gap in r²SCAN+rVV10 is typically 20 to 30% too narrow, by our tests."], "structure": {"cell": {"a": 7.395, "b": 4.04, "c": 10.859, "beta": 102.85}, "sites": [["K", "2e", 0.1205, 0.25, 0.1541], ["K", "2e", 0.1896, 0.25, 0.4821], ["K", "2e", 0.3492, 0.25, 0.8549], ["Au", "2e", 0.5265, 0.25, 0.3453], ["H", "2e", 0.7593, 0.25, -0.0025], ["H", "2e", 0.9912, 0.25, 0.68]], "relaxed_in": "r²SCAN+rVV10", "starting_structure": "a calculated one from the Alexandria database"}, "values": {"r²SCAN_gap_without_the_coupling_eV": 2.75, "r²SCAN_gap_with_the_coupling_eV": 2.65, "valence_top_at": "near k = (0.5, 0.46, 0)", "conduction_bottom_at": "near k = (0.06, 0, 0.42)", "valence_spin_splitting_meV": 0, "valence_spin_splitting_coefficient_α_eV_Å": 0, "conduction_spin_splitting_meV": 0, "conduction_spin_splitting_coefficient_α_eV_Å": 0}, "ground_state": {"method": "r²SCAN+rVV10", "program": "dft", "energy_above_hull_meV_per_atom": 87, "magnetic_order": "none"}, "notes_on_the_results": {"notes": ["Without the coupling, neither edge is a threefold level that lies clear of the other bands, so no split-off energy is given."]}, "run_times": {"this_property": ["r²SCAN single point, 2 runs (12 atoms): 5 s (30 k-points) and 10 s (120 k-points) on 4 vCPUs (AMD EPYC).", "r²SCAN single point with band energies, 2 runs (12 atoms, 30 k-points): 4 s (bands at 89 k-points) and 5 s (bands at 70 k-points) on 16 vCPUs (AMD EPYC).", "r²SCAN single point with band energies, 4 runs (12 atoms, 30 k-points): from 4 s (bands at 15 k-points) to 11 s (bands at 48 k-points) on 4 vCPUs (AMD EPYC), summing to 28 s.", "r²SCAN+SOC single point with band energies (12 atoms, 30 k-points, with a search for the band edges over many further k-points): 7 s on 16 vCPUs (AMD EPYC).", "Together these used 7.1 vCPU-minutes."]}}